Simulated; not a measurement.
{"formula": "Sr2CaF6", "space_group": "Immm", "property": "elastic stiffness", "method": {"name": "r²SCAN, from the stresses under strains of about 1% with the atoms relaxed, at 0 K", "program": "dft", "known_error": "In our tests of r²SCAN on semiconductors and insulators without moments, the bulk modulus was typically 6% from the measured one (167 crystals), and the shear modulus 4%, mostly too high (57)."}, "notes": ["The constants are the independent ones, in Voigt's notation, with x along a and y in the plane of a and b.", "The first three moduli are a polycrystal's, as Hill's means of Reuss's and Voigt's bounds, and they give the sound speeds and the Debye temperature. The hydrostatic bulk modulus is a single crystal's, in the limit of zero pressure. The minimum conductivity is Cahill's estimate of what vibrations alone would carry in the same solid fully disordered, at high temperature, and isn't the crystal's.", "An elastically stable crystal can still have unstable vibrations.", "The remaining notes are on the crystal's structure and ground state.", "The gap of a halide in r²SCAN is typically 25 to 35% too narrow, by our tests."], "values": {"bulk_modulus_GPa": 78.7, "shear_modulus_GPa": 36.8, "young_modulus_GPa": 95.6, "poisson_ratio": 0.3, "elastically_stable": true, "elastic_constants_GPa": {"C11": 125, "C12": 49.3, "C13": 59.4, "C22": 141, "C23": 48.7, "C33": 127, "C44": 33.1, "C55": 44.6, "C66": 30.2}, "density_g_per_cm3": 3.99, "hydrostatic_bulk_modulus_GPa": 78.7, "bulk_modulus_bounds_GPa": [78.7, 78.7], "shear_modulus_bounds_GPa": [36.3, 37.3], "universal_anisotropy_index": 0.14, "bulk_over_shear_modulus": 2.14, "young_moduli_along_x_y_z_GPa": [91.6, 115, 93.9], "linear_compressibilities_along_x_y_z_per_TPa": [4.36, 4.09, 4.25], "longitudinal_sound_speed_km_per_s": 5.66, "transverse_sound_speed_km_per_s": 3.04, "mean_sound_speed_km_per_s": 3.39, "debye_temperature_K": 407, "minimum_lattice_thermal_conductivity_W_per_m_K": 1.1}, "structure": {"cell": {"a": 4.017, "b": 5.687, "c": 12.008}, "sites": [["Sr", "4i", 0, 0, 0.335], ["Ca", "2a", 0, 0, 0], ["F", "4h", 0, 0.2637, 0.5], ["F", "8l", 0, 0.243, 0.161]], "relaxed_in": "r²SCAN", "starting_structure": "a calculated one, made by putting other elements into a structure from the Materials Project or the Crystallography Open Database and relaxing it with the learned potential PET-OMat"}, "ground_state": {"method": "r²SCAN", "program": "dft", "energy_above_hull_meV_per_atom": 12, "magnetic_order": "none"}, "run_times": {"this_property": ["r²SCAN relaxation in a fixed cell for the elastic constants, 6 runs (9 atoms, 135 k-points): from 7 s to 24 s (both of those: 4 steps) on 4 vCPUs, summing to 77 s."]}}